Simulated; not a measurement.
{"formula": "Sr3(SeO3)2Cl2", "space_group": "C2", "property": "effective masses", "method": {"name": "r²SCAN without spin–orbit coupling or phonons, as the bare bands' conductivity masses, averaged over each edge's carriers at 300 K", "program": "The DFT code and BoltzTraP2 26.3.1", "known_error": "We have no test on bands as narrow as its holes', whose masses depend strongly on the functional, and whose real carriers often hop as small polarons, while in our tests the electrons' masses of 12 semiconductors were 8% off HSE06's."}, "notes": ["A carrier's mass is the harmonic mean over directions.", "The distance to the next band is the least at one k-point, among the states within 0.1 eV of the edge.", "Values are capped at 50 mₑ. A heavier mass is only rough, and the interpolation's noise can make it far too light.", "Coordinates of k are in the reciprocal axes of the conventional cell.", "The remaining notes are on the crystal's structure and ground state.", "The gap in r²SCAN is typically 20 to 30% too narrow, by our tests."], "structure": {"cell": {"a": 13.218, "b": 5.571, "c": 6.669, "beta": 96.27}, "sites": [["Sr", "2a", 0, 0, 0], ["Sr", "4c", 0.2133, 0.5418, 0.2142], ["Se", "4c", 0.0948, 0.5424, 0.7354], ["Cl", "4c", 0.1611, 0.0514, 0.3755], ["O", "4c", 0.0269, 0.5883, 0.2261], ["O", "4c", 0.1315, 0.2993, 0.8839], ["O", "4c", 0.1514, 0.7669, 0.8867]], "relaxed_in": "r²SCAN", "starting_structure": "a calculated one from the Materials Project"}, "values": {"electron_mass_mₑ": 1.7, "electron_masses_by_direction_mₑ": {"along a": 1.5, "normal to the ab plane": 1.8, "along b": 1.9}, "electron_density_of_states_mass_mₑ": 2.4, "effective_density_of_conduction_states_at_300_K_per_cm3": 9.3e+19, "conduction_bottom_at": "near k = (0.99, 0.32, −0.5)", "distance_to_the_next_conduction_band_eV": 0.54, "hole_mass_mₑ": 4.5, "hole_masses_by_direction_mₑ": {"along c": 1.6, "along b": "over 50", "normal to the bc plane": "over 50"}, "hole_density_of_states_mass_mₑ": 12, "effective_density_of_valence_states_at_300_K_per_cm3": 1e+21, "valence_top_at": "zone-boundary point k = (0.5, 0.5, −0.5)", "distance_to_the_next_valence_band_eV": 0.63}, "ground_state": {"method": "r²SCAN", "program": "dft", "energy_above_hull_meV_per_atom": 0, "magnetic_order": "none"}, "notes_on_the_results": {"notes": ["The valence band comes within 0.02 eV of its top at a point near k = (0.99, 0.32, −0.5) too.", "Holes, whose edge lies at the zone-boundary point k = (0.5, 0.5, −0.5): 1.55 mₑ along c, 80 along b and 380 normal to the bc plane, with a harmonic mean of 4.53. Their band comes within 0.02 eV of that edge at a point near k = (0.99, 0.32, −0.5), where the gap counts as direct. Their density-of-states mass, with all bands and valleys, is 11.8 mₑ. At the edge's own wavevector, the next band lies 0.88 eV lower. Among the states within 0.1 eV of the edge, that vertical distance falls to about 0.63 eV."]}, "run_times": {"this_property": ["r²SCAN single point with band energies, 5 runs (13 atoms, 48 k-points): from 13 s (bands at 69 k-points) to 47 s (bands at 320 k-points) on 16 vCPUs (Intel Xeon), summing to 2.7 min.", "BoltzTraP2, band interpolation and Boltzmann transport (13 atoms, 2 bands, 577 irreducible k-points): 5 s on 4 vCPUs (Intel Xeon).", "Together these used 43 vCPU-minutes."]}}